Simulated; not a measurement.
{"formula": "FeRh3Ga2", "space_group": "P-3m1", "property": "optical response and colour of a metal", "method": {"name": "r²SCAN", "program": "dft", "known_error": "In our tests on 21 metals, its reflectance near 633 nm missed the measured one by 4 percentage points in the median, but by 19 to 28 in copper, TiN and AuAl₂, and in an earlier test by 38 in VN."}, "notes": ["The spectrum is that of independent particles, without local fields or spin–orbit coupling. The free electrons' damping isn't calculated, but taken as 0.1 eV. The transitions between bands are smeared by 0.1 eV, and their lifetimes, which would smooth peaks and dips, are left out.", "A reflectance is a flat surface's at normal incidence, and the colour is that of its mirror reflection in daylight. They and ε are means over polarisations. The film is free-standing and has that mean ε, and the sunlight is AM1.5G. The sphere is far smaller than the wavelength, and a value for a range is a mean over photon energy. The dip is the lowest clear local minimum from 390 to 750 nm, and its place is only rough.", "These are the figures of the magnetic order that is given, and can change much with that order. The plasma energy and colour can be far off if the moments are false.", "The lowest plasmon is taken as the first energy at which ε₁ rises through zero with an ε₂ under 2, or under 5 if that zero is sharp. The strongest peak of energy loss can lie far higher. Over 8 eV ε₁ often grazes zero, so the plasmon can be many eV wide, and another zero could have counted. Its energy hasn't been tested against measurement.", "The remaining notes are on the crystal's structure and ground state.", "r²SCAN puts the magnetic metals Cr, Fe and Co too low in energy beside many of their compounds, so one that has been made can seem unstable, most of all where that element is among its competing phases.", "r²SCAN can give a metal moments that are too large, or that the real one lacks, and can choose the wrong order."], "structure": {"cell": {"a": 4.235, "c": 5.191}, "sites": [["Fe", "1a", 0, 0, 0], ["Rh", "1b", 0, 0, 0.5], ["Rh", "2d", "1/3", "2/3", 0.1692], ["Ga", "2d", "1/3", "2/3", 0.6759]], "relaxed_in": "r²SCAN", "starting_structure": "a guess, made by putting other elements into another crystal's structure, and relaxing or resizing it with learned potentials"}, "values": {"unscreened_plasma_energy_of_free_electrons_eV": 3.98, "least_unscreened_plasma_energy_over_polarisations_eV": 3.74, "polarisation_of_plasmon_and_onset": "none, as they are those of the mean ε", "lowest_plasmon_eV": 19.15, "interband_onset_eV": null, "reflectance_percent": {"450 nm": 54, "550 nm": 52, "633 nm": 49, "650 nm": 48}, "permittivity_at_633_nm": {"ε1": 14, "ε2": 20}, "dip_in_reflectance": {"wavelength_nm": 720, "reflectance_percent": 46}, "interband_ε2": {"0.5 eV": 24, "0.75 eV": 27, "1 eV": 23, "1.25 eV": 18, "1.5 eV": 17, "2 eV": 21, "3 eV": 18, "5 eV": 6.2}, "colour_CIELAB": {"L*": 77, "a*": -1, "b*": -3, "C*": 3}, "sunlight_absorbed_by_an_opaque_piece_percent": 48, "daylight_through_a_10_nm_film_percent": 19, "width_of_hyperbolic_range_eV": 0.0, "absorption_of_a_small_sphere_in_water_um2_per_um3": {"400 to 700 nm": 10, "700 to 1350 nm": 5.5}, "mean_interband_ε2_from_800_to_2500_nm": 22}, "ground_state": {"method": "r²SCAN", "program": "dft", "energy_above_hull_meV_per_atom": 1, "magnetic_order": "ferromagnetic"}, "notes_on_the_results": {"notes": ["The free electrons' plasma energy is 3.98 eV (4.1 across c and 3.7 along c). The mean ε₁ first rises through zero at 0.82 eV, but with an ε₂ of 29 that is too damped to count as a plasmon. The lowest zero that is sharp, or has little loss, is the plasmon at 19.15 eV.", "Up to 8 eV, the mean ε₂ of the transitions between bands has local peaks of 27 at 0.7 eV and 24 at 2.4 eV. It is already over 1 at 0.3 eV, the lowest energy that is looked at, so no onset is given. A clear window, in which it stays under 1 just above the plasmon, is looked for only where the plasmon lies under 5 eV.", "At 633 nm, depending on the polarisation, it reflects 48% across c and 51% along c, a contrast of 3 points.", "Between 0.5 and 5 eV, a small sphere of it in water absorbs with its most prominent peak at 4.86 eV, where its cross-section for each volume is 65 μm² per μm³ and ε is −0.41 + 6.4i. The sphere's plasmon needs ε₁ near −3.5 and a small ε₂.", "From 0.77 eV to 0.88 eV, ε₁ is negative for one polarisation and positive for another, and that is the widest of several such stretches. But to count as hyperbolic it has to be larger in size than ε₂ in both, and no such range is 0.05 eV wide. Within that stretch it comes nearest at 0.80 eV, where ε is −1.2 + 29i across c and 1.1 + 31i along c."]}, "run_times": {"this_property": ["r²SCAN single point with independent-particle optics (6 atoms, 1,152 k-points, 96 bands, k·p interpolation between the k-points, spin-polarised): 2.9 min on 4 vCPUs (AMD EPYC)."]}}